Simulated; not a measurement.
{"formula": "MnTiO3", "space_group": "C2/m", "property": "band gap and magnetic moments under pressure", "method": {"name": "r²SCAN+U (U = 1.7 eV on Mn and 1.4 eV on Ti), from cells of slightly less and more volume with the shape and atoms relaxed, at 0 K", "program": "dft", "known_error": "In our tests of r²SCAN on nine mostly stiff crystals without moments, the gap's dE/d ln V was on average 1.0 eV from the measured one and its dE/dP 7 meV per GPa, though a soft crystal's error per GPa can be many times that, and those tests say nothing of a magnet's slopes."}, "notes": ["The remaining notes are on the crystal's structure and ground state.", "In our tests on oxides of divalent Mn or Ni, the gap in r²SCAN with a U was mostly too narrow, by up to 1.8 eV.", "r²SCAN+U can choose the wrong magnetic order, or give one to a crystal that really has none."], "caution": "The crystal's structure or ground state is in some doubt; see the notes after the results.", "values": {"gap_slope_with_pressure_meV_per_GPa": -24.7, "gap_slope_with_log_volume_eV": 2.52, "least_direct_gap_slope_with_log_volume_eV": 2.56, "log_moment_slope_with_log_volume": 0.08, "hydrostatic_bulk_modulus_GPa": 102}, "measured": ["Measured on MnTiO3 (LiNbO3 structure (MnTiO3-II), R3c): bulk modulus 158 GPa (single crystal, isothermal, K' assumed 4, diamond anvil cell XRD).", "Measured on MnTiO3 (LiNbO3 type, MnTiO3 II, R3c): bulk modulus 158 GPa.", "Measured on MnTiO3 (LiNbO3 structure (MnTiO3 II), R3c): bulk modulus 158 GPa (isothermal)."], "structure": {"cell": {"a": 11.527, "b": 3.377, "c": 6.071, "beta": 97.27}, "sites": [["Mn", "4i", 0.1387, 0, 0.3697], ["Ti", "4i", 0.3827, 0, 0.1197], ["O", "4i", 0.1611, 0, 0.9952], ["O", "4i", 0.3247, 0, 0.3877], ["O", "4i", 0.4616, 0, 0.7814]], "relaxed_in": "r²SCAN+U (U = 1.7 eV on Mn and 1.4 eV on Ti)", "starting_structure": "a calculated one from the Alexandria database"}, "ground_state": {"method": "r²SCAN+U", "program": "dft", "energy_above_hull_meV_per_atom": 78, "band_gap_eV": 2.8, "magnetic_order": "antiferromagnetic"}, "notes_on_the_results": {"notes": ["With 2% less and more volume (steps of 0.02 in ln V), and the shape and atoms relaxed, in the same magnetic order, the pressure changes by +2.13 and −1.95 GPa, which is a bulk modulus of 102 GPa. Each 1% of volume changes a by 0.92%, b by −0.13% and c by 0.21%, and the angles too.", "The r²SCAN+U gap changes by −49 meV when squeezed and by +52 meV when stretched, so dE/d ln V is 2.52 eV and dE/dP is −24.7 meV per GPa.", "The least direct gap changes by −49 meV when squeezed and by +53 meV when stretched, so its dE/d ln V is 2.56 eV and its dE/dP is −25.1 meV per GPa.", "The integral of the spin density's size, which is 0.97 μB per atom, changes by −0.17% when squeezed and by +0.15% when stretched, so d ln m/d ln V is 0.08.", "The remaining notes are on the crystal's structure and ground state.", "The crystal lies 78 meV per atom above another structure of this formula, a measured one (COD 9007384) in space group R-3."]}, "run_times": {"this_property": ["r²SCAN+U relaxation in a fixed cell, 9 runs (20 atoms, 168 k-points, spin-polarised): from 27 s (4 steps) to 52 s (5 steps) on 16 vCPUs (AMD EPYC), summing to 4.9 min.", "r²SCAN+U single point with band energies, 3 runs (20 atoms, 168 k-points, spin-polarised): from 17 s (bands at 97 k-points) to 20 s (bands at 79 k-points) on 16 vCPUs (AMD EPYC), summing to 56 s.", "Together these used 94 vCPU-minutes."]}}